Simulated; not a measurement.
{"formula": "NdPO4", "space_group": "P2_1/c", "property": "effective masses", "method": {"name": "r²SCAN without spin–orbit coupling or phonons, as the bare bands' conductivity masses, averaged over each edge's carriers at 300 K", "program": "Our DFT code and BoltzTraP2 26.3.1"}, "notes": ["A carrier's mass is the harmonic mean over directions.", "The distance to the next band is the least at one k-point, among the states within 0.1 eV of the edge.", "Real 4f levels, which are left out, can lie within the gap, and then take the place of a band edge.", "Coordinates of k are in the reciprocal axes of the conventional cell.", "The remaining notes are on the crystal's structure and ground state.", "Nd is calculated as trivalent, with its 4f electrons held in the core, so their moment and levels are left out. Its PAW file is pslibrary's, regenerated with an added f projector that was set by agreement with VASP.", "The gap in r²SCAN is usually too narrow, but the 4f levels that are left out, above all Pr's and Tb's, can really lie inside a wide gap, and make the real one narrower still."], "caution": "Some of these results are doubtful; see the notes after them.", "values": {"electron_mass_mₑ": 1.6, "electron_masses_by_direction_mₑ": {"at 7° from the normal to the bc plane": 0.79, "at 7° from c": 2.7, "along b": 3.6}, "electron_density_of_states_mass_mₑ": 1.8, "effective_density_of_conduction_states_at_300_K_per_cm3": 6e+19, "conduction_bottom_at": "Γ", "distance_to_the_next_conduction_band_eV": 0.0, "hole_mass_mₑ": 4.4, "hole_masses_by_direction_mₑ": {"along b": 2.3, "at 14° from the normal to the ab plane": 7.6, "at 14° from a": 8.8}, "hole_density_of_states_mass_mₑ": 4.8, "effective_density_of_valence_states_at_300_K_per_cm3": 2.6e+20, "valence_top_at": "zone-boundary point k = (0.5, 0, 0)", "distance_to_the_next_valence_band_eV": 0.03}, "structure": {"cell": {"a": 6.413, "b": 6.984, "c": 8.152, "beta": 126.19}, "sites": [["Nd", "4e", 0.183, 0.1575, 0.2822], ["P", "4e", 0.3097, 0.6622, 0.1969], ["O", "4e", 0.1179, 0.6674, 0.6185], ["O", "4e", 0.1913, 0.5051, 0.2506], ["O", "4e", 0.3359, 0.6044, 0.0275], ["O", "4e", 0.4132, 0.2122, 0.1248]], "relaxed_in": "r²SCAN", "starting_structure": "a measured one from the Crystallography Open Database"}, "ground_state": {"method": "r²SCAN", "program": "our DFT code", "energy_above_hull_meV_per_atom": 0, "magnetic_order_without_4f_moments": "none"}, "notes_on_the_results": {"notes": ["The remaining notes are on the crystal's structure and ground state.", "Only estimates put some other structures of this formula higher, so one may still be lower. They rest partly on a stored DFT result in VASP's r²SCAN+D3, shifted by a fit to the scale of our DFT code's r²SCAN, and partly on a structure that a learned potential relaxed, and DFT didn't."], "on_the_method": {"known_error": "We have no test on bands as narrow as its holes', whose masses depend strongly on the functional, and whose real carriers often hop as small polarons."}}, "run_times": {"this_property": ["Our DFT code, r²SCAN single point with band energies, 5 runs (24 atoms, 36 k-points): from 12 s (bands at 62 k-points) to 24 s (bands at 320 k-points) on 16 vCPUs (AMD EPYC), summing to 97 s.", "BoltzTraP2, band interpolation and Boltzmann transport (24 atoms, 10 bands, 576 irreducible k-points): 7 s on 4 vCPUs (AMD EPYC).", "Together these used 26 vCPU-minutes."]}}